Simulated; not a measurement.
{"formula": "KCrP2Se5S2", "space_group": "C2", "property": "effective masses", "method": {"name": "r²SCAN+rVV10 without spin–orbit coupling or phonons, as the bare bands' conductivity masses, averaged over each edge's carriers at 300 K", "program": "The DFT code and BoltzTraP2 26.3.1"}, "notes": ["A carrier's mass is the harmonic mean over directions.", "The distance to the next band is the least at one k-point, among the states within 0.1 eV of the edge.", "The moments are held in their order, which a real crystal may have lost at 300 K. Another order, even of nearly the same energy, can halve or double a heavy mass.", "The remaining notes are on the crystal's structure and ground state.", "Without a U, the gap in r²SCAN+rVV10 of a compound with moments on an open d shell can be several times too narrow.", "r²SCAN+rVV10 can choose the wrong magnetic order, or give one to a crystal that really has none."], "caution": "Some of these results are doubtful; see the notes after them.", "values": {"electron_mass_mₑ": 5.3, "electron_masses_by_direction_mₑ": {"along b": 2.1, "at 9° from [10−1]": 22, "at 8° from [101]": 26}, "electron_density_of_states_mass_mₑ": 7.4, "effective_density_of_conduction_states_at_300_K_per_cm3": 5e+20, "distance_to_the_next_conduction_band_of_its_spin_eV": 0.03, "hole_mass_mₑ": 5.5, "hole_masses_by_direction_mₑ": {"along [101]": 2.5, "at 16° from [10−1]": 12, "along b": 14}, "hole_density_of_states_mass_mₑ": 7.0, "effective_density_of_valence_states_at_300_K_per_cm3": 4.6e+20, "distance_to_the_next_valence_band_of_its_spin_eV": 0.01}, "structure": {"cell": {"a": 8.902, "b": 9.87, "c": 6.584, "beta": 101.38}, "sites": [["K", "2a", 0, 0, 0], ["Cr", "2b", 0, 0.5028, 0.5], ["P", "4c", 0.2098, 0.8547, 0.5795], ["Se", "2b", 0, 0.9955, 0.5], ["Se", "4c", 0.1574, 0.6758, 0.7469], ["Se", "4c", 0.1864, 0.3256, 0.6913], ["S", "4c", 0.146, 0.4798, 0.2308]], "relaxed_in": "r²SCAN+rVV10", "starting_structure": "a calculated one from the Open Quantum Materials Database"}, "ground_state": {"method": "r²SCAN+rVV10", "program": "dft", "energy_above_hull_meV_per_atom": 3, "magnetic_order": "antiferromagnetic"}, "notes_on_the_results": {"notes": ["The magnetic cell is twice as large as the crystal's primitive cell. That folds the bands, so the next band can be the same one, brought from another wavevector.", "The remaining notes are on the crystal's structure and ground state.", "The crystal's relaxation moved far from the starting structure."], "on_the_method": {"known_error": "We have no test on magnets or on bands as narrow as its electrons' and holes', whose masses depend strongly on the functional, and whose real carriers often hop as small polarons."}}, "run_times": {"this_property": ["r²SCAN+rVV10 single point with band energies, 6 runs (22 atoms, 80 k-points, spin-polarised): from 49 s (bands at 1 k-point) to 6.2 min (bands at 260 k-points) on 16 vCPUs (Intel Xeon), summing to 24 min.", "BoltzTraP2, band interpolation and Boltzmann transport (22 atoms, 20 bands, 539 irreducible k-points): 7 s on 4 vCPUs (AMD EPYC).", "Together these used 6.3 vCPU-hours."]}}